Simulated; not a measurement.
{"formula": "Cs2Rb2CdSb2", "space_group": "R-3m", "property": "orbital make-up of the electronic states", "method": {"name": "r²SCAN+rVV10, with Löwdin's projections of the states", "program": "our DFT code", "known_error": "In our tests on 61 crystals, our DFT code and VASP agreed within 0.05 eV on a centre and 1 point on a share nine times in ten, but another choice of orbitals often changes a share by 10 to 60% of itself, and typically moves a centre by 0.1 eV, or by 0.3 for an early metal's d and 0.7 for a metal's p."}, "notes": ["Our DFT code projects the states on free atoms' orbitals, made orthogonal by Löwdin's method, and our own script averages over energy, so counts and shares are approximate.", "A shell's centre is the mean energy of the middle 80% of its filled states, over all its element's atoms, and its marks are the means around their 10% and 90% points. Its count includes its share of the bonds, so a formally empty shell has one too.", "In our tests against measurement (in arXiv:1505.05245 and arXiv:2007.11150), r²SCAN put the d states of Zn and Cd 1.6 to 3.2 eV too high.", "Energies are from the valence-band top, and states are counted down to −17 eV. A shell may have gaps between its marks, so its centre is a mean and needn't be a level. Weight in a distant band can pull a mark far out, and the centre too.", "The shares of the highest filled and the lowest empty state are means over any states that are degenerate with them. Those within 0.3 eV can differ, since a flatter band nearby can outweigh that state.", "The empty d shell of Cs isn't projected on, so the other atoms' shares take in part of that weight.", "These states are calculated without spin–orbit coupling, which would split Cs 5p, Rb 4p and Sb 5p.", "The remaining notes are on the crystal's structure and ground state.", "Without spin–orbit coupling, a narrow gap in r²SCAN+rVV10 of a compound of Sb, Te, Hg or Tl can be too wide as well as too narrow."], "caution": "Some of these results are doubtful; see the notes after them.", "values": {"filled_shells": {"Cs 5p": {"electrons_per_atom": 6.0, "centre_eV": -9.45, "lower_mark_eV": -9.7, "upper_mark_eV": -9.2}, "Rb 4p": {"electrons_per_atom": 6.0, "centre_eV": -12.13, "lower_mark_eV": -12.2, "upper_mark_eV": -12.1}, "Cd 4d": {"electrons_per_atom": 10.0, "centre_eV": -8.66, "lower_mark_eV": -9.2, "upper_mark_eV": -8.3}, "Sb 5s": {"electrons_per_atom": 1.8, "centre_eV": -7.79, "lower_mark_eV": -9.6, "upper_mark_eV": -6.2}, "Sb 5p": {"electrons_per_atom": 4.6, "centre_eV": -0.74, "lower_mark_eV": -2.2, "upper_mark_eV": -0.2}}, "shares_within_0.3_eV_of_the_valence_band_top_percent": {"Sb 5p": 91, "Cd 4d": 1, "the rest": 8}, "shares_within_0.3_eV_of_the_conduction_band_bottom_percent": {"Sb 5s": 18, "Sb 5p": 11, "Cd 4d": 1, "the rest": 70}, "shares_of_the_highest_filled_state_percent": {"Sb 5p": 95, "Cd 4d": 1, "the rest": 5}, "shares_of_the_lowest_empty_state_percent": {"Sb 5s": 20, "Sb 5p": 6, "Cd 4d": 1, "the rest": 73}}, "structure": {"cell": {"a": 6.315, "c": 31.448}, "sites": [["Cs", "6c", 0, 0, 0.206], ["Rb", "6c", 0, 0, 0.381], ["Cd", "3a", 0, 0, 0], ["Sb", "6c", 0, 0, 0.0842]], "relaxed_in": "r²SCAN+rVV10", "starting_structure": "a calculated one from the Open Quantum Materials Database"}, "ground_state": {"method": "r²SCAN+rVV10", "program": "our DFT code", "energy_above_hull_meV_per_atom": 7, "magnetic_order": "none"}, "notes_on_the_results": {"notes": ["The highest energy at which Cs 5p holds most of the states is −9.20 eV, and the next band begins 0.55 eV above that. The highest energy at which Rb 4p holds most of the states is −12.05 eV, and the next band begins 2.20 eV above that.", "The rest of the states lies in shells that aren't named, such as most elements' outer s, or in no orbital, as between the atoms. At the conduction-band bottom it is so large that the named shells are a poor description. Most metals' empty p shells aren't projected on, so their neighbours' counts and shares take in part of that weight."]}, "run_times": {"this_property": ["Our DFT code, r²SCAN+rVV10 single point with density of states (7 atoms, 6×6×6 k-mesh, 11×11×11 k-mesh for the density of states): 27 s on 16 vCPUs (Intel Xeon)."]}}